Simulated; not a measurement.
{"formula": "Ba3Zn2Si4", "space_group": "C2/m", "property": "plasma frequency and Fermi velocity", "method": {"name": "r²SCAN", "program": "The DFT code and BoltzTraP2 26.3.1", "known_error": "In our tests on 28 metals, its plasma frequencies missed the measured ones by 13% in the median and were mostly too high, most of all in the magnets Fe and FeSn, at 1.7 and 2.6 times the measured."}, "notes": ["BoltzTraP2 interpolated the bands from 686 irreducible k-points. The sums over the Fermi surface are at 300 K, without spin–orbit coupling. The plasma frequency is Drude's, unscreened. All electrons are taken to have one mean free path λ, which isn't calculated. Correlations that make electrons heavier are left out."], "structure": {"cell": {"a": 12.451, "b": 4.256, "c": 8.908, "beta": 91.23}, "sites": [["Ba", "2a", 0, 0, 0], ["Ba", "4i", 0.338, 0, 0.3292], ["Zn", "4i", 0.388, 0, 0.7156], ["Si", "4i", 0.0575, 0, 0.3915], ["Si", "4i", 0.2809, 0, 0.943]], "relaxed_in": "r²SCAN", "starting_structure": "a calculated one from the Alexandria database"}, "values": {"plasma_frequency_eV": 1.98, "rms_fermi_velocity_1e5_m_per_s": 4.06, "resistivity_times_mean_free_path_1e-16_ohm_m2": 54.7, "lowest_plasma_frequency_eV": 1.03, "highest_plasma_frequency_eV": 2.52, "resistivity_times_mean_free_path_along_best_axis_1e-16_ohm_m2": 38.3, "resistivity_times_mean_free_path_along_worst_axis_1e-16_ohm_m2": 173}, "ground_state": {"method": "r²SCAN", "program": "dft", "energy_above_hull_meV_per_atom": 0, "magnetic_order": "none"}, "notes_on_the_results": {"notes": ["The plasma frequency is 2.52 eV along b, 2.09 at 5° from [10−1] and 1.03 at 24° from [101], with a root mean square of 1.98. On their own k-mesh, these sums have 0.24 states per eV and atom at the Fermi level.", "The resistivity times λ is 38.3 × 10⁻¹⁶ Ω m² along b, 43.6 at 5° from [10−1] and 173 at 24° from [101], with a harmonic mean of 54.7."]}, "run_times": {"this_property": ["r²SCAN single point with band energies, 5 runs (9 atoms, 225 k-points): from 9 s (bands at 91 k-points) to 25 s (bands at 686 k-points) on 16 vCPUs (AMD EPYC), summing to 78 s.", "BoltzTraP2, band interpolation and Boltzmann transport, 3 runs (9 atoms, 5 bands): from 2 s (91 irreducible k-points) to 3 s (686 irreducible k-points) on 4 vCPUs (Intel Xeon), summing to 8 s.", "Together these used 21 vCPU-minutes."]}}